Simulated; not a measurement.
{"fragment": "AlH3(N(CH3)3)", "formula": "AlC3H12N", "covered_by": "CH3*, 10 in the cell, or 7.2 a nm²", "face": "Al₃Ta(110)", "about": "Part of a network of reactions for the thermal atomic layer deposition of Al3Ta on itself. The slab was cut from the crystal at rev-vdW-DF2's lattice (a = 3.846, c = 8.550 Å), and is 8.1 Å thick, with its lowest 57% of atoms held and Al outermost. In rev-vdW-DF2 it had the lowest surface energy of 23 endings of 9 low-index faces that aren't polar, each in its smallest cell, at chemical potentials midway between those of the film's equilibria with its two neighbouring solids. In rev-vdW-DF2's tests of this slab with Cl, CO and an adatom, a finer k-mesh than the energies' moved an energy of adsorption by up to 0.01 eV (0.7%), a wider cell (where the site was the same) by 0.01 eV (0.6%), and more held layers by 0.04 eV (2.3%), where the percentages are of those energies' mean size.", "method": "Plane-wave PAW DFT in our DFT code. rev-vdW-DF2 made the structures and vibrations, from starts that learned potentials proposed, and r²SCAN+rVV10, optB88-vdW and RPBE are single points on those structures. optB88-vdW is close kin to rev-vdW-DF2, so their agreement shows little. RPBE has no dispersion, so it binds large fragments too weakly, to the slab and to each other. A star marks what is adsorbed. Energies are electronic, with no zero-point energy unless they say so. PET-MAD ran with D3 dispersion. The slab is Al66Ta18, with its lowest 48 atoms held, in a cell of 1.40 nm² by 30 Å, with a dipole correction. Its k-mesh is 2×2 shifted for structures and 3×3 for energies, which are extrapolated from a Gaussian smearing of 0.2 eV. Each energy had a search for lower electronic states. rev-vdW-DF2's also tested for a magnet, and the other methods have spin only where it found one. In a bond or a structure the slab's atoms are marked (s) and the layer's (l), and z is from the slab's highest atom under the layer alone. Atoms count as bonded within 1.22 times the sum of their covalent radii plus 0.1 Å, and hollows of different stacking aren't told apart. Wavenumbers are with the slab held still, so by the reduced mass the stretch of a bond to one of its atoms is too low, by up to about half where that atom is much the lighter. The layer is held still too, so the stretch of a heavy atom's bond to one of its light atoms can be several times too low. The layer's copies are spectators, and whatever the equation names is added to them. Every structure has that same count, which stay whole on the slab but are arranged anew, and its energy is taken against the layer alone, as its own search arranged it, which needn't be the lowest way. What is added can squeeze the spectators into the rest of a small cell, which can cost more than on a wide face at this coverage. Only a metal atom that is added, bare or in a complex, may bond to spectators, and not if one of its ligands is their like. Any other bond to one counts as another species, and so as another step. Whether such a layer would form, or last at a process's temperature, isn't tested here.", "the_layer_alone_in_rev-vdW-DF2": {"copies_by_their_bonds": {"C to 1 Al": 9, "C to 1 Al and 1 Ta; H to 1 Ta": 1}}, "known_errors": ["Against 9 binding energies of H, O and small molecules on Ru, Rh and Ir, derived from measurements, the mean absolute error was 0.33 eV (29% of the mean size) in rev-vdW-DF2, 0.49 (43%) in r²SCAN+rVV10, 0.33 (29%) in optB88-vdW and 0.29 (25%) in RPBE. In rev-vdW-DF2, all of them were too strong. RPBE's error is mostly that of NH₃ and two alkanes, which it binds too weakly or not at all. In rev-vdW-DF2, 7 differences between them of over 0.2 eV (0.61 on average) were 25% off, and 100% had the right sign. So rev-vdW-DF2 missed our pass mark (0.2 eV and 25%, with differences under 50% off and 85% right in sign). Trends between faces are barely tested. No measured case had a halogen, a precursor or a large ligand, or was on Mo or a compound.", "In all 26 whole reactions that were checked against tabulated enthalpies (of metal halides, carbonyls and RuO₄), all four methods put the way from the gaseous precursor to the film too far uphill, by a mean 1.6 to 1.9 eV a molecule (47% to 57% of the mean size). Their spread doesn't show this error, and how it's shared among the steps is unknown.", "That check is of clean faces. Among spectators only two values were checked, water's binding among O on Ru and CO's barrier to burning among O on Rh (with 0.44 of a layer, against the measured 0.5), and the mean absolute error was 0.18 eV (20% of the mean size) in rev-vdW-DF2, 0.33 (37%) in r²SCAN+rVV10, 0.18 (21%) in optB88-vdW and 0.27 (30%) in RPBE. These are too few for a pass.", "A lower arrangement may exist. A fragment that is no step's reactant has seldom had such a start.", "Of 161 random states and tops on covered faces, a search twice as long from another seed found one lower by over 0.1 eV for 29 (18%), by 1.12 eV at most, and only a higher one for 25. It found one for 1 of the 2 that had none.", "In 14 random cases with no spin in the narrower cells, VASP's r²SCAN+rVV10 gave the saddles' heights over their two ends within 0.008 eV of this program's on average (1.0% of their mean size), and 0.04 eV at worst."], "search": "The learned potential PET-MAD relaxed 56 starts, and then 48 changes to the lowest. The starts brought the free molecule down onto the layer or into a hole in it, or took its poses from the clean face, so a lower form may lie behind a barrier. One more lay on top of the layer, with its bonds held until DFT took over. Some were set aside, as one of the slab's atoms left its site (2 starts); it broke up (1 start). Another learned potential relaxed the lowest again. DFT relaxed 4 of the proposed structures.", "reaction": "AlH3(N(CH3)3)(g) → AlH3(N(CH3)3)*", "its_energy_eV": {"covered": {"rev-vdW-DF2": -1.16, "r²SCAN+rVV10": -1.46, "optB88-vdW": -1.13, "RPBE": 0.45, "range": "1.91 eV, 182% of their mean size (0.33 eV without RPBE)", "signs": "differ, but only by RPBE's"}, "clean": {"rev-vdW-DF2": -1.6, "r²SCAN+rVV10": -1.83, "optB88-vdW": -1.53, "RPBE": -0.76}}, "rise_from_the_clean_face_eV": {"rev-vdW-DF2": 0.44, "r²SCAN+rVV10": 0.37, "optB88-vdW": 0.4, "RPBE": 1.21, "range": "0.84 eV, 139% of their mean size (0.07 eV without RPBE)", "signs": "agree"}, "in_rev-vdW-DF2": {"bonded": "Al to 2 Al and 1 Ta; H to 1 Ta; H to 1 Al (×2)", "bonded_on_the_clean_face": "Al to 4 Al and 1 Ta; H to 1 Al (×3)", "bonds_to_the_slab_Å": {"Al1–Al(s)": [2.78, 2.78], "Al1–Ta(s)": [2.84], "H15–Ta(s)": [1.93], "H16–Al(s)": [1.92], "H17–Al(s)": [1.88]}, "own_bonds_Å": {"Al1–N6": 2.24, "C2–N6": 1.49, "N6–C7": 1.49, "N6–C11": 1.49, "Al1–H15": 1.77, "Al1–H16": 1.66, "Al1–H17": 1.67}, "bader_charge_e": -0.24, "bader_charges_e": {"Al1": 2.1, "C2": 0.28, "N6": -1.09, "C7": 0.28, "C11": 0.28}, "work_function_eV": {"the_layer_alone": 4.8, "with_it": 3.69}, "wavenumbers_cm-1": "79 89 117 124 164 167 207 217 255 260 304 322 346 433 434 499 544 611 792 946 965 970 1027 1032 1073 1086 1093 1205 1211 1216 1323 1396 1396 1429 1431 1435 1437 1456 1459 1466 1509 1541 2930 2931 2937 3031 3032 3033 3071 3072 3073", "to_the_nearest_spectators_Å": ["H4–H(l) 1.82", "H3–H(l) 1.83", "H9–H(l) 2.13"], "structure_Å": "Al1 0.00 0.00 1.31; C2 1.68 -0.03 4.09; H3 2.22 -0.91 3.75; H4 2.23 0.87 3.79; H5 1.62 -0.05 5.20; N6 0.30 -0.01 3.53; C7 -0.42 -1.20 4.07; H8 -0.40 -1.17 5.17; H9 -1.47 -1.19 3.73; H10 0.05 -2.12 3.71; C11 -0.40 1.19 4.08; H12 -0.37 1.15 5.18; H13 -1.44 1.20 3.74; H14 0.09 2.11 3.74; H15 1.55 -0.05 0.46; H16 -0.76 1.47 1.46; H17 -0.70 -1.51 1.45; Ta(s) 0.94 0.02 -1.37; Al(s) -0.50 2.23 -0.28; Al(s) -0.50 -2.22 -0.28; H(l) 1.74 2.02 2.48; H(l) 1.68 -2.15 2.52; H(l) -3.22 -1.52 2.56"}, "doubts": ["Some of these results are doubtful; see the notes after them."], "notes_on_the_results": {"doubts": ["In rev-vdW-DF2 1 of 4 starts of AlH3(N(CH3)3)* didn't stay as they were. The lowest of those moved an atom of the surface by 2.1 Å, 0.40 eV below the given state, which may be short-lived."]}, "run_times": ["a search for a fragment's layers with the learned potential PET-MAD (172 atoms): 5,309 s on 16 vCPUs (AMD EPYC).", "anneals by molecular dynamics, and relaxations with a learned potential, and not DFT (124 atoms): 147 s on one shared H100.", "relaxations with a learned potential, and not DFT, 2 runs (124 to 141 atoms): 4 s each on one shared H100.", "rev-vdW-DF2 relaxation of a slab in our DFT code, 9 runs (124 to 141 atoms): 135 to 938 s each on 16 vCPUs (AMD EPYC, Intel Xeon).", "rev-vdW-DF2 single point on a slab in our DFT code, with a search for lower electronic states, 5 runs (124 to 141 atoms): 40 to 523 s each on 16 vCPUs (AMD EPYC).", "a search for a fragment's poses with the learned potential PET-MAD (101 atoms): 1,610 s on 16 vCPUs (AMD EPYC).", "a search for a fragment's poses among spectators with the learned potential PET-MAD (141 atoms): 3,107 s on 16 vCPUs (Intel Xeon).", "r²SCAN+rVV10 single point on a slab in our DFT code, with a search for lower electronic states, 3 runs (124 to 141 atoms): 178 to 440 s each on 16 vCPUs (AMD EPYC, Intel Xeon).", "optB88-vdW single point on a slab in our DFT code, with a search for lower electronic states, 3 runs (124 to 141 atoms): 82 to 262 s each on 16 vCPUs (AMD EPYC, Intel Xeon).", "RPBE single point on a slab in our DFT code, with a search for lower electronic states, 3 runs (124 to 141 atoms): 57 to 190 s each on 16 vCPUs (AMD EPYC, Intel Xeon).", "rev-vdW-DF2 force constants of an adsorbate by finite differences in our DFT code, 3 runs (141 atoms): 484 to 1,688 s each on 16 vCPUs (AMD EPYC, Intel Xeon).", "rev-vdW-DF2 relaxation with a molecule's height held in our DFT code, with the learned potential PET-MAD choosing the steps, 2 runs (141 atoms): 288 to 426 s each on 16 vCPUs (Intel Xeon)."]}